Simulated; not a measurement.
{"formula": "MnNiAs6", "space_group": "C2/m", "property": "relaxed structure and formation energy", "method": {"name": "r²SCAN", "program": "dft", "known_error": "On magnetic metals in our tests, it missed measured formation enthalpies by 0.08 eV per atom and volumes by 2% on average. Its competing phases and elements may have used any of our builds. Put on one zero, their energies agreed within 0.13 meV per atom in nine of ten, but about one magnetic run in fifty ended in another state."}, "notes": ["A learned potential took the relaxation's first steps, and DFT finished it. No distortion of lower symmetry was looked for, except any that an order of spins or orbitals brings, so the crystal may be unstable against one.", "The hull is built from a list of measured and predicted phases of these elements, in the same method. Most of those were relaxed by a learned potential and then loosely by DFT, which in a few left the potential's cell as it was.", "In our tests the cohesive energies of 22 transition metals missed by 0.4 eV per atom on average, and a compound carries its elements' errors in proportion.", "The states at the Fermi level are averaged over about 0.1 eV.", "A label such as As1 counts that element's sites, in the structure's order.", "Our list of phases has no other structure of this formula, so none was compared.", "r²SCAN can give a metal moments that are too large, or that the real one lacks, and can choose the wrong order."], "values": {"formation_energy_eV_per_atom": -0.186, "energy_above_hull_meV_per_atom": 30, "cohesive_energy_eV_per_atom": 3.32, "band_gap_eV": 0.0, "states_at_fermi_level_per_eV_per_atom": 0.42, "unenhanced_sommerfeld_coefficient_mJ_per_K2_per_mol_of_atoms": 1.0, "density_g_per_cm3": 6.27, "volume_Å3_per_atom": 18.63, "magnetic_order": "antiferromagnetic", "kind_of_order_is_decided_in_this_method": true, "net_moment_μB_per_formula_unit": 0.0, "dimensions_of_bonding": 3, "is_polar": false, "nearest_neighbours_Å": {"Ni–As": 2.39, "Mn–As": 2.43}, "neighbours": {"Mn": "6 As (4 at 2.43 and 2 at 2.44 Å) [MnAs₆ octahedron, angles 83 to 97°]", "Ni": "6 As (2 at 2.39 and 4 at 2.40 Å) [NiAs₆ octahedron, angles 84 to 96°]", "As1": "2 Ni at 2.40 Å and 2 As at 2.49 and 2.57 Å", "As2": "2 Mn at 2.43 Å and 2 As at 2.49 and 2.57 Å", "As3": "1 Ni at 2.39 Å, 1 Mn at 2.44 Å and 2 As at 2.49 and 2.58 Å", "As4": "1 Ni at 2.40 Å, 1 Mn at 2.43 Å and 2 As at 2.49 and 2.58 Å"}, "lowest_mixture_of_other_formulas": [{"formula": "NiAs2", "space_group": "Pnnm", "share_of_atoms": 0.375, "formation_energy_eV_per_atom": -0.28, "structure_is_from": "the Materials Project"}, {"formula": "As", "share_of_atoms": 0.375}, {"formula": "MnAs", "space_group": "P6_3/mmc", "share_of_atoms": 0.25, "formation_energy_eV_per_atom": -0.446, "structure_is_from": "the Materials Project"}], "energy_above_that_mixture_meV_per_atom": 30}, "structure": {"cell": {"a": 11.842, "b": 8.405, "c": 8.417, "beta": 134.63}, "sites": [["Mn", "4e", 0.25, 0.25, 0], ["Ni", "4f", 0.25, 0.25, 0.5], ["As", "4i", 0.1557, 0, 0.5067], ["As", "4i", 0.1498, 0, 0.7968], ["As", "8j", -0.0025, 0.352, 0.6508], ["As", "8j", 0.1478, 0.1534, 0.151]], "relaxed_in": "r²SCAN", "before_relaxation": {"source": "a calculated one from the Alexandria database", "space_group": "C2/m", "cell": {"a": 11.808, "b": 8.397, "c": 8.368, "beta": 134.67}, "sites": [["Mn", "4e", 0.25, 0.25, 0], ["Ni", "4f", 0.25, 0.25, 0.5], ["As", "4i", 0.1541, 0, 0.5032], ["As", "4i", 0.1581, 0, 0.8095], ["As", "8j", 0.0022, 0.3492, 0.6586], ["As", "8j", 0.1504, 0.1565, 0.1481]]}}, "notes_on_the_results": {"notes": ["Through its 6 As, Mn shares corners with 2 Mn (Mn–As–Mn 120°) and 4 Ni. Through its 6 As, Ni shares corners with 4 Mn and 2 Ni (Ni–As–Ni 122°).", "The formation energy is relative to antiferromagnetic δ-Mn (lower in r²SCAN than its usual form), ferromagnetic fcc Ni and black As (not its usual form).", "The relaxed crystal is itself among the listed phases, one from Alexandria."]}, "run_times": {"relaxation_and_ground_state": ["The learned potential PET-OMat, first guess at the structure, which DFT may not use (16 atoms): 9 s on 4 vCPUs (Intel Xeon).", "r²SCAN single point, 2 runs (16 atoms, 32 k-points, spin-polarised): 18 to 31 s each on 4 vCPUs (AMD EPYC).", "r²SCAN single point, 20 runs: from 8 s (16 atoms, 180 k-points, light settings) to 66 s (16 atoms, 288 k-points, spin-polarised) on 16 vCPUs, summing to 12 min.", "r²SCAN relaxation, 6 runs (spin-polarised): from 39 s (16 atoms, 108 k-points, 7 steps) to 3.1 min (32 atoms, 60 k-points, 13 steps) on 16 vCPUs, summing to 8.5 min.", "r²SCAN single point with band energies (16 atoms, 288 k-points, bands at 421 k-points, spin-polarised): 1.8 min on 16 vCPUs (AMD EPYC).", "Together these used 5.9 vCPU-hours."]}}